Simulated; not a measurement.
{"formula": "LaNiBC", "space_group": "P4/nmm", "property": "relaxed structure and formation energy", "method": {"name": "r²SCAN", "program": "dft", "known_error": "On alloys and other crystals with few anions or none in our tests, it missed measured formation enthalpies by 0.05 eV per atom and volumes by 1.5% on average. Its competing phases and elements may have used any of our builds. Put on one zero, their energies agreed within 0.13 meV per atom in nine of ten, but about one magnetic run in fifty ended in another state."}, "notes": ["A learned potential took the relaxation's first steps, and DFT finished it. No distortion of lower symmetry was looked for, except any that an order of spins or orbitals brings, so the crystal may be unstable against one.", "The hull is built from a list of measured and predicted phases of these elements, in the same method. Most of those were relaxed by a learned potential and then loosely by DFT, which in a few left the potential's cell as it was.", "In our tests the cohesive energies of 22 transition metals missed by 0.4 eV per atom on average, and a compound carries its elements' errors in proportion.", "The states at the Fermi level are averaged over about 0.1 eV.", "Our list of phases has no other structure of this formula, so none was compared."], "values": {"formation_energy_eV_per_atom": -0.395, "energy_above_hull_meV_per_atom": 61, "cohesive_energy_eV_per_atom": 5.99, "band_gap_eV": 0.0, "states_at_fermi_level_per_eV_per_atom": 0.24, "unenhanced_sommerfeld_coefficient_mJ_per_K2_per_mol_of_atoms": 0.56, "density_g_per_cm3": 6.6, "volume_Å3_per_atom": 13.87, "magnetic_order": "none", "dimensions_of_bonding": 3, "is_polar": false, "nearest_neighbours_Å": {"B–C": 1.48, "Ni–B": 2.16, "La–C": 2.69}, "neighbours": {"La": "5 C (1 at 2.69 and 4 at 2.70 Å), 5 B (4 at 3.06 and 1 at 3.46 Å), 4 Ni at 3.11 Å and 8 La (4 at 3.81 and 4 at 3.84 Å)", "Ni": "4 B at 2.16 Å, 4 Ni at 2.70 Å and 4 La at 3.11 Å [NiB₄ tetrahedron, angles 103 to 124°]", "B": "1 C at 1.48 Å and 4 Ni at 2.16 Å", "C": "1 B at 1.48 Å and 5 La (1 at 2.69 and 4 at 2.70 Å)"}, "lowest_mixture_of_other_formulas": [{"formula": "LaNi3B", "space_group": "Imma", "share_of_atoms": 0.391, "formation_energy_eV_per_atom": -0.433, "structure_is_from": "the Materials Project"}, {"formula": "LaB2C2", "space_group": "P4/mbm", "share_of_atoms": 0.312, "formation_energy_eV_per_atom": -0.525, "structure_is_from": "the Materials Project"}, {"formula": "La2BC2", "space_group": "C2/m", "share_of_atoms": 0.234, "formation_energy_eV_per_atom": -0.435, "structure_is_from": "OQMD"}, {"formula": "LaNiC2", "space_group": "Amm2", "share_of_atoms": 0.062, "formation_energy_eV_per_atom": -0.342, "structure_is_from": "the Materials Project"}], "energy_above_that_mixture_meV_per_atom": 61}, "structure": {"origin_choice": 2, "cell": {"a": 3.812, "c": 7.638}, "sites": [["La", "2c", 0.25, 0.25, 0.3212], ["Ni", "2a", 0.75, 0.25, 0], ["B", "2c", 0.25, 0.25, 0.8682], ["C", "2c", 0.25, 0.25, 0.6738]], "relaxed_in": "r²SCAN", "before_relaxation": {"source": "a calculated one from the Alexandria database", "space_group": "P4/nmm", "origin_choice": 2, "cell": {"a": 3.815, "c": 7.646}, "sites": [["La", "2c", 0.25, 0.25, 0.3219], ["Ni", "2a", 0.75, 0.25, 0], ["B", "2c", 0.25, 0.25, 0.8653], ["C", "2c", 0.25, 0.25, 0.6708]]}}, "notes_on_the_results": {"notes": ["Through its 5 C, La shares edges with 8 La, and corners with 4 La (La–C–La 178°). That count leaves out Ni and B.", "The formation energy is relative to double hcp La, ferromagnetic fcc Ni, α-rhombohedral B and graphite.", "The relaxed crystal is itself among the listed phases, one built by analogy with a form of YNiBC.", "No lower state came from starting with parallel spins.", "Its electrons could fill whole bands, but these overlap the next by at least 0.85 eV."]}, "run_times": {"relaxation_and_ground_state": ["The learned potential PET-OMat, first guess at the structure, which DFT may not use (8 atoms): 10 s on 4 vCPUs (Intel Xeon).", "r²SCAN single point, 5 runs (8 atoms): from 8 s (294 k-points, light settings) to 15 s (810 k-points) on 4 vCPUs (AMD EPYC), summing to 57 s.", "r²SCAN relaxation (8 atoms, 384 k-points, 5 steps): 15 s on 4 vCPUs (AMD EPYC).", "r²SCAN single point with band energies (8 atoms, 384 k-points, bands at 175 k-points): 14 s on 4 vCPUs (AMD EPYC).", "Together these used 6.4 vCPU-minutes."]}}